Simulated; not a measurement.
{"formula": "Nb3Al2C", "space_group": "P4_132", "property": "dilute substitutional solute", "of": {"solute": "Sr"}, "method": {"name": "r²SCAN supercell, relaxed in a fixed cell and corrected for its strain", "program": "dft", "known_error": "In pure non-magnetic metals, plain r²SCAN missed 22 measured heats of solution by 0.13 eV on average and up to 0.5, 32 changes of volume by 0.6 Å³ and up to 3.8, with transition metals' the worst, and 18 bindings with a vacancy by 0.07 eV and up to 0.2, and all three heats at saturation were 0.3 to 0.7 eV too high; no compound was checked."}, "notes": ["One atom of Sr took the place of one of Nb or Al or C in a supercell of 48 atoms that repeats every 10.0 Å, and the atoms were relaxed in the fixed cell. Each of three unlike sites was calculated."], "structure": {"cell": {"a": 7.095}, "sites": [["Nb", "12d", 0.125, 0.2056, 0.4556], ["Al", "8c", 0.0708, 0.0708, 0.0708], ["C", "4a", 0.375, 0.375, 0.375]], "relaxed_in": "r²SCAN", "starting_structure": "a calculated one from the Materials Project"}, "values": {"replaces": "Nb", "heat_of_solution_from_its_element_eV": 4.26, "chemical_potential_of_the_replaced_atom_for_that_heat_from_its_element_eV": -0.46, "heat_of_solution_at_saturation_eV": 4.3, "change_of_volume_Å3_per_solute_atom": 13.8}, "ground_state": {"method": "r²SCAN", "program": "dft", "energy_above_hull_meV_per_atom": 0, "magnetic_order": "none"}, "notes_on_the_results": {"notes": ["Its heat of solution on Nb is 4.26 eV, counted from fcc Sr (space group Fm-3m, ferromagnetic in r²SCAN, unlike the real metal; the moments lower that metal by about 8 meV per Sr atom). That is for the growth of the host that favours the solute most, with a chemical potential, counted from the element at 0 K, of −0.46 eV for Nb, in equilibrium with solid NbAl₃ from the Materials Project and solid Nb₂AlC from the Materials Project. The heat would be 5.04 eV on Al and 9.45 eV on C, in the growth that favours each. So those differences needn't be site preferences. The Sr prefers the site of Nb to that of Al by 0.98 eV where the host is grown poorest in Nb, the site of Nb to that of Al by 0.50 eV where it is poorest in Al, and the site of Nb to that of Al by 0.69 eV where it is poorest in C. At saturation the heat on Nb is 4.30 eV, with chemical potentials, counted from the elements at 0 K, of −0.03 eV for Sr and −0.45 eV for Nb, in equilibrium with solid NbAl₃ from the Materials Project, solid Sr₈Al₇ from the Materials Project and solid Nb₆C₅ from the Materials Project. The higher the heat at saturation, the less dissolves.", "With the Sr on Nb, relaxing moves the nearest atoms: 2 C by 0.20 Å outwards. The Sr ends 0.03 Å off the site, and as nearest neighbours has 2 C at 2.43 Å. By the cell's stress and the host's bulk modulus, each atom of Sr would swell the crystal by 13.8 Å³, or 93% of a mean atom's volume. For the fixed cell's strain, 0.11 eV has been taken off its energy there. For a large misfit, larger cells changed the heats by up to 0.2 eV in our three tests, and may change them by more. This state has no moments, and no run started with one on the solute.", "On Al the Sr would change the volume by +13.1 Å³, and has 3 Al at 2.84 Å, 9 Nb at 2.85 to 3.20 Å and 3 C at 3.14 Å. On C it would change the volume by +25.1 Å³, and has 6 Nb at 2.53 Å.", "No site between the atoms was calculated. Each cell was relaxed again after the Sr had been pushed 0.3 Å off its place, so that no symmetry could hold it. That gained no more than 0.02 eV. A lower form may still have been missed. Zero-point motion and the entropy of vibrations are left out."]}, "run_times": {"this_property": ["Choice of a supercell: 2 s on 16 vCPUs (Intel Xeon).", "r²SCAN single point, 9 runs: from 13 s (24 atoms, 432 k-points) to 2.0 min (48 atoms, 6×6×6 k-mesh) on 16 vCPUs (AMD EPYC), summing to 7.0 min.", "r²SCAN relaxation in a fixed cell, 9 runs (48 atoms, 3×3×3 k-mesh): from 17 s (4 steps) to 55 s (6 steps) on 16 vCPUs (AMD EPYC), summing to 4.9 min.", "Together these used 3.2 vCPU-hours.", "Its runs, timed or not, include those on the perfect crystal, but not any shared ones behind its elements' energies and its competing phases."]}}